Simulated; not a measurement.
{"formula": "SnS2", "space_group": "R-3m", "property": "infrared spectrum", "method": {"name": "r²SCAN+rVV10, from the harmonic vibrations at Γ and the Born charges, with the response to a field in r²SCAN", "program": "dft", "known_error": "In our tests of r²SCAN on 200 measured infrared and Raman lines of 41 crystals, half of the frequencies were within 1.6% and nine in ten within 7%, soft ones worst, but no intensity was compared with a measurement."}, "notes": ["By symmetry, the optical modes are A1g + Eg, seen in Raman spectra alone; and A2u + Eu, seen in infrared spectra alone.", "Only a few kinds of bond are examined in naming a mode's motion, so it may also stretch others.", "The lines are at their harmonic, transverse frequencies. Stability away from Γ wasn't calculated. Intensities are areas, averaged over directions and for a mole of the formula as it's written. A relative one has the largest as 100, and is null where symmetry forbids the line. Brackets give the direction of the field that is absorbed. Only the main shares of the kinetic energy are given.", "The values leave out spin–orbit coupling.", "The remaining notes are on the crystal's structure and ground state.", "A crystal with this formula and space group has been made, but this one began from another, predicted structure, and needn't have the same arrangement of atoms.", "The gap in r²SCAN+rVV10 is typically 20 to 30% too narrow, by our tests."], "structure": {"cell": {"a": 3.661, "c": 18.062}, "sites": [["Sn", "3a", 0, 0, 0], ["S", "6c", 0, 0, 0.2524]], "relaxed_in": "r²SCAN+rVV10", "starting_structure": "a calculated one from the Open Quantum Materials Database"}, "values": {"infrared_active_lines": 2, "strongest_line_cm-1": 209, "its_intensity_km_per_mol": 1105, "total_intensity_km_per_mol": 1171, "highest_polar_longitudinal_frequency_cm-1": 360, "lines": [{"frequency_cm-1": 201, "symmetry": "Eg", "relative_intensity": null, "raman_active": true, "kinetic_energy": "S 100%"}, {"frequency_cm-1": 209, "symmetry": "Eu (⊥ c)", "relative_intensity": 100, "raman_active": false, "kinetic_energy": "S 65%, Sn 35%", "motion": "stretches Sn–S"}, {"frequency_cm-1": 319, "symmetry": "A1g", "relative_intensity": null, "raman_active": true, "kinetic_energy": "S 100%"}, {"frequency_cm-1": 345, "symmetry": "A2u (∥ c)", "relative_intensity": 6, "raman_active": false, "kinetic_energy": "S 65%, Sn 35%"}]}, "ground_state": {"method": "r²SCAN+rVV10", "program": "dft", "energy_above_hull_meV_per_atom": 0, "magnetic_order": "none"}, "notes_on_the_results": {"notes": ["The Born charges, as means over directions and each element's atoms, are 3.80 for Sn and −1.90 for S. A line's dipole needn't follow from the mean Born charges, since their principal values run from 1.67 to 4.86 for Sn and from −2.43 to −0.84 for S."]}, "run_times": {"this_property": ["r²SCAN+rVV10 finite-difference Γ-point phonons with their ground state (3 atoms, 242 k-points): 18 s on 4 vCPUs (Intel Xeon).", "r²SCAN DFPT permittivity and Born charges with their ground state (3 atoms, 242 k-points, 512-point k-mesh for the density and further k-points of its own for the field's response): 25 s on 4 vCPUs (Intel Xeon).", "Together these used 2.9 vCPU-minutes."]}}